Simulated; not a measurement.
{"formula": "CsCeSn2Cl8", "space_group": "P-1", "property": "band gap", "method": {"name": "HSE06, without phonons or spin–orbit coupling", "program": "dft", "known_error": "We have no test on such magnets, and in our tests on 44 magnetic insulators of 3d metals HSE06 missed the measured gap by 0.7 eV on average."}, "notes": ["The least direct gap is taken within one spin.", "Spin–orbit coupling, which is left out, splits a partly filled f shell, and may change this gap markedly.", "Coordinates of k are in the reciprocal axes of the conventional cell.", "The remaining notes are on the crystal's structure and ground state.", "r²SCAN+U can choose the wrong magnetic order, or give one to a crystal that really has none."], "caution": "The crystal's structure or ground state is in some doubt; see the notes after the results.", "values": {"band_gap_eV": 4.22, "gap_type": "between opposite spins", "valence_top_at": "zone-boundary point k = (0, 0.5, 0.5)", "conduction_bottom_at": "zone-boundary point k = (0, 0.5, 0)", "least_direct_gap_eV": 4.42, "least_direct_gap_at": "zone-boundary point k = (0, 0.5, 0)", "band_gap_with_spin_orbit_eV": null, "sizes_of_the_largest_moments_within_atomic_spheres_μB": {"Ce": 0.98}}, "structure": {"cell": {"a": 6.235, "b": 6.822, "c": 9.828, "alpha": 82.29, "beta": 86.83, "gamma": 89.01}, "sites": [["Cs", "1a", 0, 0, 0], ["Ce", "1b", 0, 0, 0.5], ["Sn", "2i", 0.5079, 0.5036, 0.2545], ["Cl", "2i", 0.2348, 0.8369, 0.2994], ["Cl", "2i", 0.2619, 0.3405, 0.4618], ["Cl", "2i", 0.2689, 0.858, 0.7084], ["Cl", "2i", 0.2498, 0.4142, 0.0894]], "relaxed_in": "r²SCAN+U (U = 1 eV on Ce)", "starting_structure": "a calculated one from the Alexandria database"}, "ground_state": {"method": "r²SCAN+U", "program": "dft", "energy_above_hull_meV_per_atom": 64, "band_gap_eV": 2.12, "band_gap_with_spin_orbit_eV": 2.04, "magnetic_order": "ferromagnetic", "kind_of_order_is_decided_in_this_method": false}, "notes_on_the_results": {"notes": ["The valence top is in the minority spin, and the conduction bottom in the other.", "HSE06 with spin–orbit coupling isn't set up here for magnets. The change that the coupling makes in r²SCAN+U would leave a gap of 4.14 eV, but what it does to this partly filled shell there needn't hold in HSE06.", "The remaining notes are on the crystal's structure and ground state.", "The magnetic order is undecided, since the lowest states are too close to rank with confidence."]}, "run_times": {"this_property": ["HSE06 single point with band energies (12 atoms, 18 k-points, bands at 7 k-points, spin-polarised): 5.4 min on 16 vCPUs (Intel Xeon)."]}}